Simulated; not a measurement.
{"formula": "BaN2Br2", "space_group": "P-3m1", "property": "refractive index and optical absorption", "method": {"name": "r²SCAN+rVV10 by independent particles, moved to HSE06's gap, without excitons, local fields, phonons or spin–orbit coupling", "program": "dft", "known_error": "In our tests on 54 crystals with direct gaps over 1.2 eV, it missed the refractive index measured below the gap by 3% on average, while Abbe numbers were about a quarter too high, and absorption near the edge was often only half the measured."}, "notes": ["The onsets rest on HSE06's gap, which is too narrow in such halides, and leave out excitons, which lower a real edge and so take back part of that error. In our tests on five, that gap lay from 1.5 eV under the measured edge of absorption to 0.3 above it.", "The remaining notes are on the crystal's structure and ground state.", "The gap in r²SCAN+rVV10 is typically 20 to 30% too narrow, by our tests."], "caution": "Some of these results are doubtful; see the notes after them.", "values": {"refractive_index_at_long_wavelengths": 1.65, "electronic_permittivity": 2.72, "refractive_index_at_589_nm": 1.68, "birefringence_at_long_wavelengths": 0.007, "birefringence_at_589_nm": 0.004, "abbe_number": 34, "onset_of_direct_absorption_at_1_per_μm_eV": 5.46, "onset_above_band_gap_eV": 0.01, "onset_of_direct_absorption_at_10_per_μm_eV": 5.62, "direct_absorption_at_589_nm_per_μm": 0, "efficiency_of_an_ideal_solar_cell_0.5_μm_thick_by_direct_absorption_percent": 0.0}, "structure": {"cell": {"a": 5.08, "c": 7.316}, "sites": [["Ba", "1a", 0, 0, 0], ["N", "2c", 0, 0, 0.4253], ["Br", "2d", "1/3", "2/3", 0.1924]], "relaxed_in": "r²SCAN+rVV10", "starting_structure": "a calculated one from the Alexandria database"}, "ground_state": {"method": "r²SCAN+rVV10", "program": "dft", "energy_above_hull_meV_per_atom": 66, "magnetic_order": "none"}, "notes_on_the_results": {"notes": ["Every transition is moved up by 1.01 eV, which makes the least direct gap 5.45 eV, as in HSE06. That is also its band gap.", "The transition across r²SCAN+rVV10's least direct gap, at Γ, is weak: its Kane energy 2|p|²/m is 0.70 eV, as a mean over polarisations (1.1 across c and 0.00 along c). That is summed over the 2 transitions within about 0.03 eV of the lowest. The first transition at that point whose mean Kane energy is 1 eV or more lies 0.17 eV higher.", "The polarisations' onsets lie close together: their spread, from where one reaches 1 per μm to where all do, is 0.07 eV.", "Up to 12 eV, the mean ε₂, smoothed by 0.1 eV, has 5 peaks, of which the lowest in energy and the most prominent are 2.5 at 5.9 eV, 1.5 at 6.6 eV, 4.3 at 9.6 eV and 5.6 at 11.2 eV.", "Spin–orbit coupling, which is left out, narrows the least direct gap by 0.12 eV, and may move the onsets by as much."]}, "run_times": {"this_property": ["HSE06 single point with band energies (5 atoms, 36 k-points, bands at 3 k-points): 9 s on 16 vCPUs (Intel Xeon).", "r²SCAN+rVV10 single point with independent-particle optics (5 atoms, 144 k-points, 51 bands, k·p interpolation between the k-points): 30 s on 4 vCPUs (Intel Xeon).", "r²SCAN+rVV10 single point with independent-particle optics (5 atoms, 144 k-points, 1 k-point for the optics, 20 empty bands): 16 s on 4 vCPUs (Intel Xeon).", "Together these used 5.5 vCPU-minutes."]}}